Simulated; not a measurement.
{"formula": "Na3U2TiS6", "space_group": "C2/m", "property": "plasma frequency and Fermi velocity", "method": {"name": "r²SCAN", "program": "The DFT code and BoltzTraP2 26.3.1", "known_error": "In our tests on 28 metals, its plasma frequencies missed the measured ones by 13% in the median and were mostly too high, most of all in the magnets Fe and FeSn, at 1.7 and 2.6 times the measured."}, "notes": ["BoltzTraP2 interpolated the bands from 1590 irreducible k-points. The sums over the Fermi surface are at 300 K, without spin–orbit coupling. The plasma frequency is Drude's, unscreened. All electrons are taken to have one mean free path λ, which isn't calculated. Correlations that make electrons heavier are left out.", "In reality an actinide's 5f bands are much changed by spin–orbit coupling and by correlation, which are left out, so these figures are only a rough guide wherever those bands reach the Fermi level.", "These are the figures of the magnetic order that is given, and can change much with that order.", "The remaining notes are on the crystal's structure and ground state.", "A partly filled 5f shell has several states in r²SCAN, and a calculation can end in one that is up to 0.1 eV per atom above the lowest, with another gap and another ranking of the magnetic orders.", "The ground state's moments on uranium are the spins alone, without the orbital moments that spin–orbit coupling brings. The real moments on uranium, and their order, may be quite different, or they may vanish.", "r²SCAN puts the filled 5f levels of uranium too high and the empty ones too low, which can close a gap, and then makes its magnetic order unreliable.", "Without a U, r²SCAN can turn an insulating sulfide or selenide with moments into a metal, as r²SCAN did GaV₄S₈ in our tests, though most such metals had no gap in HSE06 either.", "r²SCAN can give a metal moments that are too large, or that the real one lacks, and can choose the wrong order."], "caution": "The crystal's structure or ground state is in some doubt; see the notes after the results.", "structure": {"cell": {"a": 6.761, "b": 11.718, "c": 7.02, "beta": 108.73}, "sites": [["Na", "2a", 0, 0, 0], ["Na", "4g", 0, 0.3338, 0], ["U", "4h", 0, 0.1669, 0.5], ["Ti", "2d", 0, 0.5, 0.5], ["S", "4i", 0.258, 0, 0.7247], ["S", "8j", 0.2346, 0.3414, 0.7269]], "relaxed_in": "r²SCAN", "starting_structure": "a calculated one from the Alexandria database"}, "values": {"plasma_frequency_eV": 1.44, "rms_fermi_velocity_1e5_m_per_s": 2.66, "resistivity_times_mean_free_path_1e-16_ohm_m2": 64.9, "lowest_plasma_frequency_eV": 0.35, "highest_plasma_frequency_eV": 1.77, "resistivity_times_mean_free_path_along_best_axis_1e-16_ohm_m2": 43.5, "resistivity_times_mean_free_path_along_worst_axis_1e-16_ohm_m2": null, "spin_polarisation_of_current_percent": 100}, "ground_state": {"method": "r²SCAN", "program": "dft", "energy_above_hull_meV_per_atom": 27, "magnetic_order": "ferromagnetic", "kind_of_order_is_decided_in_this_method": false}, "notes_on_the_results": {"notes": ["The plasma frequency is 1.77 eV along b, 1.73 along a and 0.35 normal to the ab plane, with a root mean square of 1.44.", "The resistivity times λ is 43.5 × 10⁻¹⁶ Ω m² along b, 44.8 along a and 1100 normal to the ab plane, with a harmonic mean of 64.9. A product of over 999 isn't given as a value, since it is only rough, and the k-mesh's noise can make it far too low.", "The mean plasma frequency is 1.44 eV for the majority spin and 0.00 eV for the minority spin, which add in squares. In these sums the two spins have 0.25 and 0.00 states per eV and atom. With one relaxation time, the current's spin polarisation is 100%, in favour of the majority spin.", "The remaining notes are on the crystal's structure and ground state.", "The magnetic order is undecided, since the lowest states are too close to rank with confidence."]}, "run_times": {"this_property": ["r²SCAN single point with band energies, 8 runs (12 atoms, 8×8×8 k-mesh, spin-polarised): from 71 s (bands at 320 k-points) to 2.1 min (bands at 597 k-points) on 16 vCPUs (Intel Xeon), summing to 13 min.", "BoltzTraP2, band interpolation and Boltzmann transport, 4 runs (12 atoms, 6 bands): from 2 s (94 irreducible k-points) to 10 s (1,590 irreducible k-points) on 4 vCPUs (Intel Xeon), summing to 17 s.", "Together these used 3.4 vCPU-hours."]}}